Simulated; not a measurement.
{"formula": "AgMg2InSe4", "space_group": "I-42m", "property": "Seebeck coefficient against doping and temperature", "of": {"carriers": "electrons"}, "method": {"name": "Boltzmann equation at a constant relaxation time, on HSE06's bands with spin–orbit coupling, as our own script fitted them to its levels and r²SCAN's", "program": "The DFT code and BoltzTraP2 26.3.1"}, "notes": ["BoltzTraP2 interpolated the bands from 104 k-points that symmetry leaves distinct, and misses further points near the edges by about 1 meV.", "Each mass is that of one parabolic band with as many electrons and the same conductivity or Seebeck coefficient.", "The values without an axis are for grains of all orientations side by side.", "While one sign of carrier conducts, the coefficient depends on how the relaxation time changes with energy, and not on its length. The second set of values has scattering in proportion to the density of states, which in doped crystals missed measurements by more, nearly always falling short, and sometimes had the wrong sign.", "The highest power factor is sought among the dopings of 10¹⁷ to 10²¹ per cm³ that give the coefficient the carriers' own sign, and leave the Fermi level within 0.5 eV of the gap.", "Doping only moves the Fermi level in the static crystal's bands, which is crude at 10²¹ per cm³. Phonon drag and polarons are left out, and whether the crystal can be so doped or so heated isn't calculated.", "The remaining notes are on the crystal's structure and ground state.", "r²SCAN+rVV10 puts Cu's and Ag's filled d levels too high, so such a compound's gap is typically 0.6 to 1.1 eV too narrow, and can close."], "caution": "Some of these results are doubtful; see the notes after them.", "values": {"net_doping_per_cm3": [1e+18, 1e+19, 1e+20, 1e+21], "seebeck_coefficient_microvolt_per_K": {"300 K": [-272, -106, -28, null], "600 K": [-362, -178, -55, null], "900 K": [-418, -227, -82, null]}, "seebeck_coefficient_with_scattering_by_density_of_states_microvolt_per_K": {"300 K": [-222, -70, -9, null], "600 K": [-308, -129, -21, null], "900 K": [-360, -172, -35, null]}, "seebeck_coefficient_by_axis_microvolt_per_K": {"a": {"300 K": [-272, -106, -28, null], "600 K": [-362, -177, -55, null], "900 K": [-418, -227, -81, null]}, "c": {"300 K": [-272, -106, -28, null], "600 K": [-363, -178, -56, null], "900 K": [-418, -228, -82, null]}}, "conductivity_over_relaxation_time_1e18_per_ohm_m_s": {"300 K": [0.15, 1.5, 11, null], "600 K": [0.14, 1.4, 11, null], "900 K": [0.13, 1.3, 11, null]}, "conductivity_over_relaxation_time_by_axis_1e18_per_ohm_m_s": {"a": {"300 K": [0.16, 1.5, 12, null], "600 K": [0.15, 1.4, 11, null], "900 K": [0.14, 1.3, 11, null]}, "c": {"300 K": [0.14, 1.4, 11, null], "600 K": [0.14, 1.3, 10, null], "900 K": [0.13, 1.2, 10, null]}}, "fermi_level_above_the_conduction_band_bottom_eV": {"300 K": [-0.01, 0.09, 0.38, null], "600 K": [-0.08, 0.06, 0.37, null], "900 K": [-0.18, 0.02, 0.35, null]}, "conductivity_mass_in_electron_masses": {"300 K": [0.18, 0.19, 0.25, null], "600 K": [0.2, 0.2, 0.25, null], "900 K": [0.21, 0.21, 0.26, null]}, "seebeck_mass_in_electron_masses": {"300 K": [0.18, 0.18, 0.2, null], "600 K": [0.18, 0.18, 0.2, null], "900 K": [0.19, 0.19, 0.2, null]}, "highest_power_factor_over_relaxation_time_1e10_W_per_m_K2_s": {"300 K": 1.7, "600 K": 4.6, "900 K": 8.1}, "doping_at_that_power_factor_per_cm3": {"300 K": 6e+18, "600 K": 2e+19, "900 K": 4e+19}, "seebeck_coefficient_at_that_power_factor_microvolt_per_K": {"300 K": -136, "600 K": -136, "900 K": -137}, "gap_of_these_bands_eV": 2.13}, "structure": {"cell": {"a": 6.051, "c": 11.708}, "sites": [["Ag", "2a", 0, 0, 0], ["Mg", "4d", 0, 0.5, 0.25], ["In", "2b", 0, 0, 0.5], ["Se", "8i", 0.2457, 0.2457, 0.371]], "relaxed_in": "r²SCAN+rVV10", "starting_structure": "a calculated one from the Alexandria database"}, "ground_state": {"method": "r²SCAN+rVV10", "program": "dft", "energy_above_hull_meV_per_atom": 17, "magnetic_order": "none"}, "notes_on_the_results": {"notes": ["The bands are r²SCAN's, corrected by a fit to HSE06's own levels at 37 k-points. Near the edges the fit misses a point that is left out of it by about 2 meV, on average.", "The bands have a gap of 2.13 eV, against a gap of 1.66 eV in r²SCAN with spin–orbit coupling.", "Within 0.3 eV of their bottom, the conduction bands have minima at Γ (one valley).", "A null Seebeck coefficient at one doping is where the Fermi level would lie over 0.5 eV beyond the gap, which wasn't calculated."], "on_the_method": {"known_error": "In our only tests with gaps over 1 eV in r²SCAN, on three oxides and TiCoSb, whose gaps reach 2.2 eV, it fell short of all 14 measured coefficients, typically by a third."}}, "run_times": {"this_property": ["r²SCAN single point, 2 runs (8 atoms): 8 s (75 k-points) and 13 s (200 k-points) on 4 vCPUs (AMD EPYC).", "r²SCAN single point with band energies, 2 runs (8 atoms, 75 k-points): 8 s (bands at 3 k-points) and 15 s (bands at 49 k-points) on 4 vCPUs (AMD EPYC).", "r²SCAN+SOC single point with band energies, 3 runs (8 atoms, 75 k-points): from 12 s (bands at 16 k-points) to 34 s (bands at 95 k-points) on 16 vCPUs (AMD EPYC), summing to 68 s.", "r²SCAN+SOC single point with band energies, 2 runs (8 atoms, 75 k-points): 26 s (bands at 3 k-points) and 31 s (bands at 5 k-points) on 4 vCPUs (AMD EPYC).", "Gaussian-process model of a hybrid's correction to the bands, 3 runs: 1 to 2 s each on 4 vCPUs (AMD EPYC), summing to 4 s.", "HSE06+SOC single point with band energies, 2 runs (8 atoms, 16 k-points, light settings): 2.6 min (bands at 14 k-points) and 3.5 min (bands at 18 k-points) on 16 vCPUs (AMD EPYC).", "BoltzTraP2, band interpolation and Boltzmann transport (8 atoms, 10 bands, 104 irreducible k-points): 6 s on 4 vCPUs (AMD EPYC).", "BoltzTraP2, band interpolation and search for valleys (8 atoms, 10 bands, 104 irreducible k-points): 7 s on 4 vCPUs (AMD EPYC).", "Together these used 2.1 vCPU-hours."]}}